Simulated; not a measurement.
{"property": "adsorption energy", "adsorbate": "pyridine", "adsorbate_name": "pyridine", "adsorbate_formula": "C5H5N", "surface": "bare Pd(111)", "series": ["Adsorption of pyridine on the close-packed faces of bare metals, changing the metal"], "definition": "The energy of the slab with one adsorbate, less those of the relaxed clean slab and the free adsorbate, so that a negative one means binding. It has no zero-point, thermal or spin–orbit term.", "method": "Plane-wave PAW DFT, with a dipole correction and Gaussian smearing of 0.2 eV, extrapolated to none. r²SCAN+rVV10 relaxed the slabs at a cutoff of 570 eV with a shifted 2×2 mesh, and their energies are single points with a shifted 3×3 mesh. rev-vdW-DF2 and vdW-DF2 each relaxed the lowest structure and its references again, with no search of its own (so a looser form may be lower in it) and with the slab scaled to its own lattice, at 510 eV (570 for vdW-DF2). The free adsorbate is in a box, at Γ with 0.01 eV of smearing, relaxed from a conformer that the learned potential OrbMol chose. The DFT code's cutoffs are the middle of a smooth edge, and its single points have its search for lower electronic states. The slab's runs have no spin, though r²SCAN+rVV10 would lower the clean one's free energy at this smearing by 0.43 eV by making it magnetic, which is probably an artefact.", "slab": "The slab was cut from the bulk crystal, with 4 atomic layers. The lowest 2 are held at the bulk's places. Its cell has 64 Pd, and one adsorbate on one side, which is 0.95 per nm².", "search": "The learned potential PET-MAD with D3 and another learned potential proposed poses from 240 starts and 64 further moves. DFT took a few steps in 10 trials, and went on to relax 3. The search was for the whole molecule, and didn't look for its reactions, whose products may lie much lower. Starts were put in contact, so a barrier may lie between the gas and a structure here.", "known_errors": "Against 16 measured energies of NH₃ and small organic molecules on Cu, Ag, Au and Pt, r²SCAN+rVV10 failed our check. It missed them by 0.22 eV on average (31% of their mean), always binding too strongly, and changes between like cases by 0.22 eV (42%). The other methods' errors in the energies were 11% in rev-vdW-DF2, 34% in vdW-DF2 and 55% in RPBE (4 cases). Against the RPA on its own structures, on Cu, Ru, Mo and TiN, r²SCAN+rVV10 bound molecules more strongly by 0.42 eV on average (44%, in 38 cases), and atoms and radicals by 0.45 eV (12%, in 17). rev-vdW-DF2 did so by 21% and 13%. In 70 random cases, two searches that were at least as thorough as this one differed by over 0.05 eV in five (by up to 1.2 eV, or about 50%), and in a sixth only one of them found a minimum with the molecule whole. So a lower structure is missed in a few per cent or more. In 25 cases, 1.3 to 2 times the area moved the energy by 0.02 eV on average (1%), and 0.19 at most. On ten metallic faces two more held layers moved CO's and O's energies by 0.06 eV on average (2%), and by 0.13 at most.", "adsorption_energy_eV": {"r²SCAN+rVV10": -2.28, "rev-vdW-DF2": -1.87, "vdW-DF2": -0.9}, "agreement": "The 3 functionals agree on the sign. They span 1.38 eV, or 61% of r²SCAN+rVV10's value.", "log10_of_the_desorption_rate_per_s": {"about": "Only an estimate, which takes the binding energy for the barrier. Its prefactor of 1e16 per second is assumed, and could be off by two or three powers of ten. Each 0.1 eV of error in the energy is about another, and r²SCAN+rVV10 mostly binds too strongly, so the true rate is probably higher, and may lie outside the range. A reaction may come first.", "150 °C": {"r²SCAN+rVV10": -11, "range_over_the_functionals": [-11, 5]}, "300 °C": {"r²SCAN+rVV10": -4, "range_over_the_functionals": [-4, 8]}}, "in_r²SCAN+rVV10": {"geometry": {"about": "A bond here is a distance within 0.4 Å of the sum of two covalent radii, or 0.3 Å with H.", "binding": "5 of its C are each bonded to 1 Pd of the surface; its N is bonded to 1 Pd of the surface.", "bonds_to_the_surface": {"adsorbate C (which had bonds to 2 C and 1 H) to surface Pd": {"ang": [2.19, 2.21, 2.21], "bond_index_ICOBI": [0.38, 0.28, 0.28]}, "adsorbate N (which had bonds to 2 C) to surface Pd": {"ang": [2.14], "bond_index_ICOBI": [0.34]}, "adsorbate C (which had bonds to 1 C, 1 H and 1 N) to surface Pd": {"ang": [2.21, 2.21], "bond_index_ICOBI": [0.27, 0.27]}}, "height_of_its_lowest_N_over_the_outermost_Pd_ang": 2.05, "its_most_changed_bonds_free_and_adsorbed_ang": {"C–C": [[1.388, 1.442], [1.388, 1.442], [1.389, 1.424], [1.389, 1.424]], "C–N": [[1.334, 1.378], [1.334, 1.377]]}, "largest_move_in_the_slab_but_for_H_ang": {"Pd": 0.15}, "shortest_distance_to_its_periodic_images_ang": 6.72}, "parts_of_the_energy_eV": {"straining_the_slab": 0.17, "straining_the_adsorbate": 0.75, "joining_the_two_in_those_shapes": -3.2}, "rVV10's_term_within_the_whole_eV": -0.67, "bader_charges_e": {"net_on_the_adsorbate's_atoms": -0.13, "at_its_closest_bonds_before_and_after": {"adsorbate N (which had bonds to 2 C)": [-1.24, -1.1], "adsorbate C (which had bonds to 2 C and 1 H)": [-0.01, -0.04], "adsorbate C (which had bonds to 1 C, 1 H and 1 N)": [0.58, 0.41], "surface Pd": [-0.03, 0.06]}}, "dipole_of_the_free_adsorbate_debye": 2.27, "work_function_clean_and_covered_eV": [5.33, 4.49], "d_band_centre_of_the_clean_site_from_the_fermi_level_eV": {"Pd": -1.82}, "other_relaxed_structures": [{"binding": "Its N is bonded to 1 Pd of the surface.", "closest_bonds": ["adsorbate N (which had bonds to 2 C) to surface Pd, 2.08 Å"], "energy_from_the_same_zero_eV": -1.36}], "structure": {"about": "In Å, from the slab's nearest atom, with z along the outward normal.", "cell_ang": [[11.004, 0.0, 0.0], [-5.502, 9.529, 0.0], [0.0, 0.0, 28.0]], "adsorbate": ["C 3.29 1.93 2.01", "C 3.24 0.49 2.02", "C 1.99 -0.19 1.97", "N 0.77 0.45 1.94", "C 0.81 1.83 1.97", "C 2.02 2.59 2.02", "H 4.14 2.42 2.48", "H 4.12 -0.07 2.34", "H 1.94 -1.25 2.21", "H -0.14 2.31 2.20", "H 1.96 3.63 2.33"], "nearest_atoms_of_the_slab": ["Pd 0.00 0.00 0.00", "Pd 4.10 2.38 0.02", "Pd 1.34 2.49 -0.08", "Pd 2.82 -0.06 -0.08", "Pd -1.43 2.41 -0.15", "Pd 1.37 -2.43 -0.16", "Pd 5.55 -0.01 -0.13", "Pd 2.76 4.82 -0.14", "Pd -0.03 4.81 -0.14", "Pd 4.15 -2.41 -0.14", "Pd 5.49 4.76 -0.13", "Pd 6.87 2.38 -0.12"]}}, "as_the_other_functionals_relaxed_it": {"rev-vdW-DF2": {"lattice_longer_by_percent": 0.6, "binding": "Its N is bonded to 1 Pd of the surface; 5 of its C are each bonded to 1 Pd of the surface.", "bond_from_its_N_to_Pd_ang": 2.15}, "vdW-DF2": {"lattice_longer_by_percent": 5.1, "binding": "Its N is bonded to 1 Pd of the surface.", "bond_from_its_N_to_Pd_ang": 2.21}}, "orbital_levels_from_the_vacuum_eV": {"about": "An empty level within 1.2 eV of the vacuum is left out.", "r²SCAN+rVV10": {"free_adsorbate": {"highest_filled": -6.22, "lowest_empty": -1.66}}}, "runs_below": "They are those on the slab with its adsorbate, and any that ran out of memory. The references' had like inputs, and are left out with their warnings. The first steps were stopped after six on purpose, which the DFT code can call a failure.", "run_times": ["relaxations with a learned potential, and not DFT (75 atoms): 17 s on one shared H100.", "search for poses with the learned potential PET-MAD-S 1.6.0 and D3 (75 atoms): 1,507 s on 16 vCPUs (AMD EPYC).", "r²SCAN+rVV10 first steps from several poses in the DFT code, 3 runs (75 atoms): 548 to 1,028 s each on 8 vCPUs (AMD EPYC).", "r²SCAN+rVV10 relaxation, 2 runs (75 atoms): 116 to 267 s each on 8 vCPUs (AMD EPYC).", "r²SCAN+rVV10 single point, 3 runs (75 atoms): 516 to 813 s each on 8 vCPUs (AMD EPYC).", "rev-vdW-DF2 relaxation (75 atoms): 162 s on 8 vCPUs (AMD EPYC).", "rev-vdW-DF2 single point (75 atoms): 148 s on 8 vCPUs (AMD EPYC).", "vdW-DF2 relaxation (75 atoms): 1,310 s on 8 vCPUs (AMD EPYC).", "vdW-DF2 single point (75 atoms): 76 s on 16 vCPUs (AMD EPYC)."]}